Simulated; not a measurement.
{"formula": "Mg3Pt2Au", "space_group": "P4/mmm", "property": "electric field gradients and quadrupole couplings", "method": {"name": "r²SCAN", "program": "dft", "known_error": "These runs use's own PAW data, which differ from the ground state's."}, "notes": ["The gradients are for atoms at rest. Vzz is the tensor's principal value of largest size. A coupling is the size of eQVzz/h, for the isotope's tabulated quadrupole moment Q (Stone, IAEA, INDC(NDS)-0833, 2021). A site's number counts its element's sites in the structure's order.", "Spin–orbit coupling is left out, which can move the gradients at and beside Pt and Au. In our tests it moved some heavy elements' by next to nothing, and Bi's in Bi₂Se₃ by over half.", "We haven't compared a gradient at Pt with measurement, so the known error doesn't cover it."], "caution": "Some of these results are doubtful; see the notes after them.", "values": {"sites": {"Mg1": {"Vzz_1e21_V_per_m2": -0.4, "asymmetry": 0.0, "isotope": "25Mg", "quadrupole_coupling_size_MHz": 1.92, "highest_NQR_line_MHz": 0.577}, "Mg2": {"Vzz_1e21_V_per_m2": -0.15, "asymmetry": 0.0, "isotope": "25Mg", "quadrupole_coupling_size_MHz": 0.721, "highest_NQR_line_MHz": 0.216}, "Pt": {"Vzz_1e21_V_per_m2": 12.8, "asymmetry": 0.0}, "Au": {"Vzz_1e21_V_per_m2": 9.0, "asymmetry": 0.0, "Vzz_axis": "along c", "isotope": "197Au", "quadrupole_coupling_size_MHz": 119, "highest_NQR_line_MHz": 59.5}}}, "structure": {"cell": {"a": 3.036, "c": 10.49}, "sites": [["Mg", "1a", 0, 0, 0], ["Mg", "2g", 0, 0, 0.3213], ["Pt", "2h", 0.5, 0.5, 0.1622], ["Au", "1d", 0.5, 0.5, 0.5]], "relaxed_in": "r²SCAN", "starting_structure": "a calculated one from the Alexandria database"}, "ground_state": {"method": "r²SCAN", "program": "dft", "energy_above_hull_meV_per_atom": 9, "magnetic_order": "none"}, "notes_on_the_results": {"notes": ["By Löwdin's projections in the DFT code, Au's d orbitals hold 9.82 electrons, and dxy + dx²−y² − (dxz + dyz)/2 − dz² is −0.01, with z along the axis of Vzz. These counts move charge from anions to cations, so they compare only between sites with like neighbours, and to about 0.03 electron. A positive imbalance makes Vzz more positive, but uneven p orbitals, which aren't counted, often outweigh it.", "The gradient at Pt is what is left of large parts that cancel.", "The gradient at Au is less sure than the known error says. Those of linear gold(I) were 11 to 38% too small, and those of square-planar gold(III) up to 1.9 mm/s off, most of all where the measured one is near zero.", "At Mg1, Mg2 and Pt, a coarser mesh of k-points may change the gradient by up to a quarter, or by 0.04 × 10²¹ V/m² where it is small."]}, "run_times": {"this_property": ["r²SCAN single point with electric field gradients (6 atoms, 4,000 k-points): 66 s on 4 vCPUs (Intel Xeon).", "r²SCAN single point with electric field gradients on a coarser k-mesh as a check (6 atoms, 1,936 k-points): 50 s on 4 vCPUs (Intel Xeon).", "r²SCAN single point (6 atoms, 864 k-points): 12 s on 4 vCPUs (AMD EPYC).", "Together these used 8.5 vCPU-minutes."]}}